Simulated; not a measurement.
{"formula": "LiIn", "space_group": "Fd-3m", "property": "the elastic constants, and the bulk, shear and Young's moduli", "method": {"name": "small strains, starting from the crystal as relaxed in MS2", "program": "VASP 6.6.1", "run_in": "MS2", "as_run": ["VASP strained the relaxed crystal, in MS2."], "in_general": "The cell is strained slightly along each independent direction, its atoms are relaxed, and the elastic constants are read from the stresses, in the ground state's own method and magnetic order. The moduli are Hill's means for a dense polycrystal at 0 K. They say how a perfect crystal gives at first, and nothing of when it yields or breaks. Our DFT code, VASP or ABINIT gives the forces and stresses, and our own scripts fit the constants to them. Outside our DFT code they also relax the atoms, and they correct VASP's stress for its cutoff."}, "notes": ["VASP strained the relaxed crystal, in MS2."], "caution": "Some of these results are doubtful; see the notes after them.", "values": {"bulk_modulus_in_GPa": 39, "shear_modulus_in_GPa": 14, "Young's_modulus_in_GPa": 36}, "structure": {"origin_choice": 2, "cell": {"a": 6.788}, "sites": [["Li", "8a", 0.125, 0.125, 0.125], ["In", "8b", 0.375, 0.375, 0.375]], "relaxed_in": "MS2", "starting_structure": "a measured one from the Crystallography Open Database"}, "notes_on_the_results": {"notes": ["Elastic constants in GPa (atoms relaxed under strains of about 2%): C₁₁ = 43.8, C₁₂ = 37.2, C₄₄ = 30.9.", "A polycrystal, by Hill's mean: bulk modulus 39.4 GPa, shear modulus 13.5 GPa, Young's modulus 36.4 GPa, Poisson's ratio 0.35. The crystal is so anisotropic that the mean is only a rough guide, since Reuss's and Voigt's bounds put the shear modulus between 7.1 and 19.9 GPa."]}, "run_times": {"this_calculation": ["The learned potential PET-OMat, finite-difference Hessian to precondition DFT's relaxation, 2 runs (4 atoms): 12 to 13 s each on 4 vCPUs (AMD EPYC).", "VASP, MS2 relaxation in a fixed cell for the elastic constants, 2 runs (4 atoms, 16×16×16 k-mesh): 36 min (8 steps) and 37 min (7 steps) on 16 vCPUs (AMD EPYC).", "Together these used 19 vCPU-hours."]}}